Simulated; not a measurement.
{"formula": "CaAl4O7", "space_group": "C2/c", "property": "relaxed structure and ground state", "method": {"name": "PBE0", "program": "dft", "in_general": "The crystal is relaxed with density functional theory in a plane-wave PAW code, using PBE0, a hybrid functional with a quarter of exact exchange, with spin. DFT starts from a learned potential's guess (PET-MAD or PET-OMat) where that lies near the starting structure, and from the starting structure too where the guess goes far. A few collinear magnetic orders are tried wherever a moment survives, and the relaxation keeps the starting symmetry unless such an order lowers it. All this is at 0 K, for perfectly ordered crystals, without zero-point energy, spin–orbit coupling, a Hubbard U or long-range dispersion forces. Here r²SCAN relaxes each crystal first and searches its magnetic orders. PBE0 then relaxes it again on a coarser k-mesh, and its energy is corrected to the usual mesh by the change that r²SCAN shows between the two. In HSE06, where we tested it, that leaves an error of about 2 meV per atom in an insulator, and up to 20 in a metal. Where both functionals give a crystal no moments and a gap of over 0.15 eV, and r²SCAN shows that the coarser mesh displaces its structure, that is corrected in the same way."}, "structure": {"cell": {"a": 12.866, "b": 8.88, "c": 5.446, "beta": 106.49}, "sites": [["Ca", "4e", 0, 0.1938, 0.25], ["Al", "8f", 0.1202, 0.4402, 0.7434], ["Al", "8f", 0.1635, 0.0859, 0.8048], ["O", "4e", 0, 0.4686, 0.25], ["O", "8f", 0.1157, 0.0532, 0.0701], ["O", "8f", 0.1184, 0.2545, 0.65], ["O", "8f", 0.1928, 0.4444, 0.0797]], "relaxed_in": "PBE0", "starting_structure": "a measured one from the Crystallography Open Database", "before_relaxation": {"space_group": "C2/c", "cell": {"a": 12.886, "b": 8.883, "c": 5.442, "beta": 106.9}, "sites": [["Ca", "4e", 0, 0.1894, 0.25], ["Al", "8f", 0.1212, 0.4414, 0.7419], ["Al", "8f", 0.163, 0.0854, 0.8076], ["O", "4e", 0, 0.4714, 0.25], ["O", "8f", 0.1155, 0.0514, 0.0653], ["O", "8f", 0.1183, 0.2535, 0.6483], ["O", "8f", 0.1952, 0.443, 0.0829]]}}, "values": {"volume_Å3_per_atom": 12.43, "density_g_per_cm3": 2.89, "formation_energy_eV_per_atom": -3.188, "band_gap_eV": 6.56, "least_direct_gap_eV": 6.56, "magnetic_order": "none"}, "measured": ["Measured at 295 K: a = 12.886 Å, b = 8.883 Å, c = 5.442 Å and β = 106.90° (Personal communication to COD, 2012; COD 3500014). The relaxed volume is 0.1% larger. In the measured cell, the relaxed fractional coordinates put every atom within 0.04 Å of its measured place."], "notes_on_the_results": {"notes": ["Relaxed CaAl₄O₇: space group C2/c, 24 atoms in the primitive cell, 12.43 Å³ per atom, 2.89 g/cm³", "Neighbours: Ca has 7 O (5 at 2.34 to 2.44 and 2 at 2.93 Å). Al1 and Al2 have 4 O at 1.72 to 1.81 Å [AlO₄ tetrahedron, angles 100 to 121°]. O1 and O3 have 2 Al at 1.72 to 1.76 Å (125 to 135° apart) and 1 Ca at 2.34 to 2.44 Å. O2 has 2 Al at 1.75 and 1.76 Å (126° apart) and 2 Ca at 2.36 and 2.93 Å. O4 has 3 Al (1 at 1.79, 1 at 1.80 and 1 at 1.81 Å). The shortest Al–Al distance is 2.92 Å and Ca–Al 3.21 Å.", "Formation energy: −3.188 eV per atom, from fcc Ca (space group Fm-3m), fcc Al (space group Fm-3m) and O₂ molecules.", "Magnetism: no moments.", "r²SCAN had relaxed the crystal to 12.42 Å³ per atom.", "Band gap (PBE0): 6.56 eV, direct, at Γ. On this structure r²SCAN's gap is 4.77 eV, and direct."]}, "run_times": {"this_calculation": ["r²SCAN single point, 2 runs (24 atoms): 5 s (12 k-points) and 15 s (36 k-points, spin-polarised) on 4 vCPUs (AMD EPYC).", "r²SCAN single point, 2 runs (24 atoms, 135 k-points): 6 to 9 s each on 16 vCPUs (AMD EPYC).", "r²SCAN relaxation (24 atoms, 36 k-points, 6 steps): 7 s on 16 vCPUs (AMD EPYC).", "PBE0 relaxation (24 atoms, 12 k-points, 5 steps): 18 s on 16 vCPUs (AMD EPYC).", "r²SCAN single point with band energies (24 atoms, 36 k-points, bands at 78 k-points): 9 s on 16 vCPUs (AMD EPYC).", "r²SCAN single point with band energies (24 atoms, 36 k-points, bands at 5 k-points): 8 s on 4 vCPUs (AMD EPYC).", "PBE0 single point (24 atoms, 30 k-points): 12 s on 16 vCPUs (AMD EPYC).", "Together these used 18 vCPU-minutes."]}}